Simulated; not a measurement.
{"formula": "BaZrF6", "space_group": "Cmme", "property": "point defect", "of": {"defect": "F vacancy", "site": ["F", "16o", 0.1924, 0.1265, 0.7518]}, "method": {"name": "r²SCAN supercell at one k-point, searched from several starting structures in PBEsol, corrected for its size, and set against HSE06's band edges", "program": "VASP 6.6.1, with our DFT code for the band edges and the permittivity, our DFT code for the search for higher spins, and pydefect 0.10.1 for the correction", "known_error": "Seven anion vacancies' levels were 0.6 eV from measured ones on average; formation energies were 0.5 eV off for Schottky and Frenkel pairs, nearly all in halides, and a like calculation of neutral oxygen vacancies was 0.8 eV off."}, "notes": ["The remaining notes are on the crystal's structure and ground state.", "A real form can lie above another if it is made at high pressure or temperature. DFT can also misrank two forms, as r²SCAN puts rutile above anatase, and hcp Co above bcc.", "The gap of a halide in r²SCAN is typically 25 to 35% too narrow, by our tests."], "caution": "Some of these results are doubtful; see the notes after them.", "structure": {"cell": {"a": 7.626, "b": 11.514, "c": 5.464}, "sites": [["Ba", "4g", 0, 0.25, 0.4377], ["Zr", "4a", 0.25, 0, 0], ["F", "8m", 0, 0.0658, 0.1586], ["F", "16o", 0.1924, 0.1265, 0.7518]], "relaxed_in": "r²SCAN", "starting_structure": "a measured one from the Crystallography Open Database"}, "values": {"host_band_gap_eV": 8.72, "stable_charges": [1, 0, -1], "transition_levels": [{"charges": "+1/0", "above_valence_band_eV": 7.7, "below_conduction_band_eV": 1.01}, {"charges": "0/-1", "above_valence_band_eV": 8.3, "below_conduction_band_eV": 0.42}], "formation_energy_with_fermi_level_at_valence_band_top_eV": {"+1": -6.28, "0": 1.42, "-1": 9.72}, "formation_energy_with_fermi_level_in_mid_gap_eV": -1.92, "growth_for_these_energies": {"favours_the_defect": "most", "chemical_potentials_from_elements_at_0_K_eV": {"F": -5.06}, "in_equilibrium_with": ["elemental Zr", "solid Ba₂ZrF₈ from the Materials Project"]}, "opposite_growth": {"chemical_potentials_from_elements_at_0_K_eV": {"F": -1.09}, "in_equilibrium_with": ["F₂ gas at 1000 K and 1 bar"], "adds_to_formation_energy_eV": 3.97}, "unpaired_electrons": {"+1": 0, "0": 1, "-1": null}, "capture_of_a_carrier": {"charge_before": 0, "captures": "hole", "zero_phonon_line_eV": 7.7, "relaxation_energy_eV": 2.34, "mean_phonon_energy_meV": null, "huang_rhys_factor": null, "classical_barrier_to_nonradiative_capture_eV": null, "emission_peak_if_radiative_eV": 5.36, "emission_width_at_300_K_eV": 0.88}}, "ground_state": {"method": "r²SCAN", "program": "our DFT code", "energy_above_hull_meV_per_atom": 9, "magnetic_order": "none"}, "notes_on_the_results": {"notes": ["Charges from +1 to −1 were calculated, in a supercell of 96 atoms whose images lie 10.9 Å apart. There, at one mean-value k-point, away from Γ, VASP relaxed seven defect structures with PBEsol, and then, with r²SCAN, the best at each charge that the defect held. A relaxation stops, often at its first step in the second functional, once it is predicted to gain under 4 meV more in the first or 8 meV in the second, and that gain is counted. One that runs out of steps may have up to 50 meV left. The size correction (after Kumagai and Oba) uses a static permittivity of 8.8 to 13.8 by axis. Of two sites it is on one that may not be the lowest, since their order in PBEsol at a charge of +1 turns on where the size correction is centred. Its other charges were started only there, and on another site its levels may differ.", "Aligned by the mean electrostatic potential, HSE06's valence-band top lies 1.04 eV below r²SCAN's, and its conduction-band bottom 0.49 eV above r²SCAN's, whose gap is 7.18 eV with the supercell's settings. Unless it is said below, a deep level stays put while those edges move, so its depth changes by that edge's shift.", "At a charge of +1, one F atom nearby moves 2.2 Å, into the empty site (so that the vacancy is then on that atom's site), and then has 1 Zr at 2.02 Å and 1 Ba at 2.72 Å. At a charge of 0, with one unpaired electron and 81% of the atoms' spin on one Zr, its nearest Zr (at first 2.04 Å away) moves about 0.05 Å outwards. At a charge of −1, with two unpaired electrons and 72% of the atoms' spin on one Zr, its nearest Zr (at first 2.04 Å away) moves by under 0.05 Å on average.", "Where a closed shell's last filled and first empty orbitals lay close in energy and were at least partly localised, our DFT code relaxed it in r²SCAN both without spin and as a triplet. For the charge of −1, where they lay 0.32 eV apart, the triplet was then relaxed in VASP too, and there it lies 0.07 eV lower than the closed shell, and so takes its place. So the spin at −1 is unsure in r²SCAN. No state with opposed spins and no net moment was sought.", "At a charge of 0 the defect can capture a hole from the valence-band top, which frees 7.70 eV. The atoms then rearrange, by 10.7 amu^½ Å in mass-weighted distance, and give 2.34 eV to phonons, so the emission peaks at 5.36 eV. Of that relaxation, 0.56 eV is the correction for the cell's size, mostly for the ions' polarisation beyond it. The motion and its forces are only those within the cell. An atom moves by 1.5 Å or more, so that distance is too long if a like site lies nearer. By the forces that set off that motion, the phonons' mean energy is 36 meV, and so the Huang–Rhys factor is 64. That makes the band 0.69 eV wide at half its height in the cold, and 0.88 eV at 300 K. The two states' parabolas cross 3.1 eV up, which is the classical barrier to capture without light. Any error in HSE06's gap passes into these energies. One pair of parabolas doesn't describe so long a move, so the phonons' energy, the Huang–Rhys factor and the barrier can't be trusted. The hole is taken from its band's edge, though by this method it first traps itself in this crystal, by 2.06 eV, which would lower the zero-phonon line by as much. In our tests in GaN, this method's emission peaks were 0.15 to 0.9 eV too low.", "F₂ is taken as no richer than at 1000 K and 1 bar, and all else is at 0 K. With the Fermi level less than 6.28 eV above the valence-band top its energy is below zero, so it would form until it had pushed the Fermi level back.", "The level (0/−1) lies inside r²SCAN's own conduction band, and would leave the gap if it moved with that edge to HSE06's. By this method, the last electron at a charge of −1 is bound hardly more deeply, if at all, than one that traps itself in the perfect crystal, which gains 1.44 eV with its self-interaction avoided. So it may belong or pass to the host, and that charge may not be stable. Each charge's spin was chosen at a k-point that splits degenerate levels, and in PBEsol unless another came close there or a triplet was run as above, so a higher one may be the true one. At a charge of +1 the vacancy has moved from the site that is named to a neighbouring one, which may be of another kind. Only the nearest neighbours are listed, so longer bonds may be left out. HSE06 often makes so wide a gap too narrow, by a few tenths of an eV or, in the widest, by over 2 eV, so levels may lie further from one edge or both than is given, and one just inside the true gap may be missed. The edges' error also passes into the formation energies of charged states, and of those with a shallow or localised carrier.", "The remaining notes are on the crystal's structure and ground state.", "The crystal lies 9 meV per atom above another structure of this formula, a measured one (COD 2106543) in space group P2_1/c."]}, "run_times": {"this_property": ["Our DFT code, r²SCAN single point (16 atoms, 48 k-points): 11 s on 4 vCPUs (AMD EPYC).", "Our DFT code, HSE06 single point with band energies (16 atoms, 36 k-points, bands at 3 k-points): 67 s on 16 vCPUs (AMD EPYC).", "Our DFT code, r²SCAN single point with band energies (16 atoms, 90 k-points, bands at 4 k-points): 16 s on 4 vCPUs (AMD EPYC).", "Our DFT code, r²SCAN DFPT Γ-point phonons, permittivity and Born charges with their ground state (16 atoms, 48 k-points, further k-points of its own for the field's response): 29 s on 16 vCPUs (AMD EPYC).", "pydefect, finite-size charge corrections, 10 runs: 2 to 4 s each on 4 vCPUs, summing to 28 s.", "Our DFT code, r²SCAN relaxation of a supercell's atoms, to compare its spins, 2 runs (95 atoms, 1 k-point): 3.4 min (3 steps) and 19 min (spin-polarised, 6 steps) on 4 vCPUs (Intel Xeon).", "Its runs, timed or not, include those on the perfect crystal, and any on an element, but not those behind its hull of competing phases."]}}